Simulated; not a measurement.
{"step": "Mo(CH2CHCH2)Cp(CO)2* + O* → Mo(CH2CHCH2)(CO)2* + cyclo[CH(O)CHCHCHCH]*", "abbreviations": {"Cp": "cyclopentadienyl, C5H5"}, "face": "Mo(110)", "about": "Part of a network of reactions for the thermal atomic layer deposition of Mo on itself. The slab was cut from the crystal at rev-vdW-DF2's lattice (a = 3.149 Å), and is 6.7 Å thick, with its lowest 50% of atoms held. In rev-vdW-DF2's tests of this slab with Cl, CO and an adatom, a finer k-mesh than the energies' moved an energy of adsorption by up to 0.03 eV (1.5%), a wider cell (where the site was the same) by 0.02 eV (0.8%), and more held layers by 0.02 eV (0.9%), where the percentages are of those energies' mean size. ", "method": "Plane-wave PAW DFT in our DFT code. rev-vdW-DF2 made the structures and vibrations, from starts that learned potentials proposed, and r²SCAN+rVV10, optB88-vdW and RPBE are single points on those structures. optB88-vdW is close kin to rev-vdW-DF2, so their agreement shows little, and RPBE has no dispersion, so it binds large fragments too weakly. A star marks what is adsorbed. Each fragment is alone in its cell on a clean face, where a film that grows is crowded and rough. Energies are electronic, with no zero-point energy unless they say so. The slab is Mo100, with its lowest 50 atoms held, in a cell of 1.75 nm² by 25 Å, with a dipole correction. Its k-mesh is 2×2 shifted for structures and 3×3 for energies, which are extrapolated from a Gaussian smearing of 0.2 eV. Each energy had a search for lower electronic states. rev-vdW-DF2's also tested for a magnet, and the other methods have spin only where it found one. Wavenumbers are with the slab held still, so by the reduced mass the stretch of a bond to one of its atoms is too low, by up to about half where that atom is much the lighter. Reactants and products are each at their lowest found, and apart, from runs that aren't among those timed here. For a metal complex that any cycle doses, a whole silane, H2, O2, O3 and N2O, that is only among the forms in which it lands from the gas. Atoms count as bonded within 1.22 times the sum of their covalent radii plus 0.1 Å, and hollows of different stacking aren't told apart.", "search": "The learned potential PET-MAD began 64 scans, and refined the lowest. Another learned potential climbed from 32 copies of the lowest tops. DFT tried 1 of the lowest paths, and a lower one may exist. Moves between sites and conformers are taken to be faster than the step. One calculator jumped between all these structures, which is the likely cause of any warning on its trajectory's energy.", "known_errors": ["Against 15 barriers of small molecules on Ru, Rh, Ir and NiAl, derived from measurements (three are those of functionals that match molecular beams, one of them RPBE), the mean absolute error was 0.41 eV (46% of the mean size) in rev-vdW-DF2, 0.50 (55%) in r²SCAN+rVV10, 0.35 (39%) in optB88-vdW and 0.16 (18%) in RPBE. On average rev-vdW-DF2 put the 7 from the gas 0.56 eV (77%) too low, the 5 splittings on the surface 0.29 eV (31%) too low and the 3 recombinations 0.28 eV (22%) too high. In rev-vdW-DF2, 29 differences between them of over 0.2 eV (0.87 on average) were 58% off, and 86% had the right sign. So rev-vdW-DF2 missed our pass mark (0.2 eV and 25%, with differences under 50% off and 85% right in sign). RPBE met it. Trends between faces are barely tested. No measured case had a halogen, a precursor or a large ligand, or was on Mo or a silicide.", "In all 26 whole reactions that were checked against tabulated enthalpies (of metal halides, carbonyls and RuO₄), all four methods put the way from the gaseous precursor to the film too far uphill, by a mean 1.6 to 1.9 eV a molecule (47% to 57% of the mean size). Their spread doesn't show this error, and how it's shared among the steps is unknown.", "A random 162 steps were searched again on PET-MAD alone, about three times as hard and from another seed. In rev-vdW-DF2 its top was over 0.1 eV lower (about 14% of a typical barrier) in 24, and that much higher in 11. Only 10 of the lower ones were converged saddles that lead to the products, and those were at most 0.5 eV lower.", "As a test of the program alone, VASP made r²SCAN+rVV10 single points on the same structures for 1099 steps of smaller fragments without spin. Its barriers differed from our DFT code's by a mean 0.004 eV (0.6% of their mean size), and by at most 0.03."], "outcome": "The top is a saddle that was converged on DFT's forces, with a negative curvature along its mode. DFT relaxations from its two sides gave the structures before and after it. Those could stop at 0.05 eV/Å, so either may be a shelf and no true minimum. It's the highest point of a path of several stages, not all of which DFT followed.", "reaction_energy_eV": {"rev-vdW-DF2": 1.08, "r²SCAN+rVV10": 1.07, "optB88-vdW": 1.16, "RPBE": 1.23, "range": "0.16 eV, 14% of their mean size (0.09 eV without RPBE)", "signs": "agree"}, "in_rev-vdW-DF2": {"apart": {"Mo(CH2CHCH2)Cp(CO)2*": "Mo to 4 Mo; C to 3 Mo (×3); H to 1 Mo; C to 1 Mo; C to 2 Mo; O to 1 Mo; O to 2 Mo", "O*": "O to 3 Mo", "Mo(CH2CHCH2)(CO)2*": "Mo to 4 Mo; C to 3 Mo (×3); H to 1 Mo (×2); C to 1 Mo; O to 1 Mo; O to 2 Mo", "cyclo[CH(O)CHCHCHCH]*": "O to 2 Mo; C to 1 Mo (×2); C to 3 Mo; C to 2 Mo"}, "along_the_path": {"before": {"eV_against_the_top_on_the_structures_mesh": -0.25, "parting_Mo1–C14_Å": 2.33, "forming_C16–O24_Å": 1.45, "bonded": "Mo to 4 Mo; C to 2 Mo; C to 1 Mo; C to 3 Mo (×3); H to 1 Mo; O to 2 Mo (×3)"}, "top": {"eV_against_the_top_on_the_structures_mesh": 0.0, "parting_Mo1–C14_Å": 2.97, "forming_C16–O24_Å": 1.45, "bonded": "Mo to 4 Mo; C to 2 Mo; C to 1 Mo; C to 3 Mo (×3); H to 1 Mo; O to 2 Mo; O to 1 Mo; O to 3 Mo"}, "after": {"eV_against_the_top_on_the_structures_mesh": -0.19, "parting_Mo1–C14_Å": 3.89, "forming_C16–O24_Å": 1.45, "bonded": "Mo to 4 Mo; C to 2 Mo; H to 1 Mo (×2); C to 1 Mo; C to 3 Mo (×3); O to 2 Mo; O to 1 Mo; O to 3 Mo"}}, "at_the_top": {"bonds_to_the_slab_Å": {"Mo1–Mo(s)": [2.4, 2.83, 2.96, 3.1], "C2–Mo(s)": [2.37, 2.39], "C5–Mo(s)": [2.17], "C7–Mo(s)": [2.35, 2.35, 2.46], "H8–Mo(s)": [2.13], "C20–Mo(s)": [2.07, 2.41, 2.48], "O21–Mo(s)": [2.14, 2.24], "C22–Mo(s)": [2.12, 2.33, 2.38], "O23–Mo(s)": [2.1], "O24–Mo(s)": [2.14, 2.2, 2.38]}, "own_bonds_Å": {"Mo1–C5": 2.58, "C2–C5": 1.46, "C5–C7": 1.49, "C7–H8": 1.15, "C10–C12": 1.47, "C12–C14": 1.37, "C14–C16": 1.52, "C10–C18": 1.35, "C16–C18": 1.51, "Mo1–C20": 2.06, "C20–O21": 1.35, "Mo1–C22": 2.13, "C22–O23": 1.32, "C16–O24": 1.45}, "bader_charge_e": -3.36, "bader_charges_e": {"Mo1": 0.79, "C2": -0.34, "C5": -0.27, "C7": -0.42, "C10": -0.01, "C12": -0.09, "C14": -0.1, "C16": 0.43, "C18": -0.02, "C20": -0.21, "O21": -1.09, "C22": -0.16, "O23": -1.09, "O24": -1.11}, "work_function_eV": {"clean": 4.84, "with_it": 4.07}, "d_band_centre_of_the_bonded_atoms_when_clean_eV": -0.2, "largest_move_of_a_slab_atom_Å": 0.24, "wavenumbers_cm-1": "66i 72 98 109 132 140 167 181 193 203 204 228 234 247 309 324 336 344 345 349 379 405 418 422 453 461 524 530 541 597 658 667 673 744 770 777 806 836 899 913 917 949 952 972 1002 1021 1037 1062 1071 1078 1091 1122 1126 1182 1224 1231 1265 1291 1346 1347 1445 1553 2445 2595 2761 2771 2847 3009 3077 3115 3122 3136"}}, "notes": ["Whatever has over nine atoms other than H is in a wider cell than the rest. Each energy is taken against its own cell's clean slab."], "run_times": ["a search for a fragment's poses with the learned potential PET-MAD (123 atoms): 1,533 s on 16 vCPUs (AMD EPYC).", "a search for a step's saddles with the learned potential PET-MAD (124 atoms): 6,196 s on 16 vCPUs (AMD EPYC).", "rev-vdW-DF2 search for a saddle and its ends in our DFT code, with the learned potential PET-MAD choosing the steps (124 atoms): 11,286 s on 16 vCPUs (AMD EPYC).", "rev-vdW-DF2 relaxation of a slab in our DFT code (100 atoms): 112 s on 16 vCPUs (AMD EPYC).", "rev-vdW-DF2 single point on a slab in our DFT code, with a search for lower electronic states, 3 runs (100 to 124 atoms): 64 to 660 s each on 16 vCPUs (AMD EPYC).", "r²SCAN+rVV10 single point on a slab in our DFT code, with a search for lower electronic states, 2 runs (100 to 124 atoms): 253 to 280 s each on 16 vCPUs (AMD EPYC).", "optB88-vdW single point on a slab in our DFT code, with a search for lower electronic states, 2 runs (100 to 124 atoms): 78 to 103 s each on 16 vCPUs (AMD EPYC).", "RPBE single point on a slab in our DFT code, with a search for lower electronic states, 2 runs (100 to 124 atoms): 63 to 132 s each on 16 vCPUs (AMD EPYC).", "searches for saddles and their ends with a learned potential, and not DFT (124 atoms): 40 s on one shared H100.", "rev-vdW-DF2 force constants of an adsorbate by finite differences in our DFT code, 4 runs (124 atoms): 1,513 to 2,368 s each on 16 vCPUs (AMD EPYC, Intel Xeon)."]}